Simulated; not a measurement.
{"material": "amorphous Tm₂O₃ on Si", "family": "amorphous insulators on silicon, germanium and other cubic channels", "design": {"channel": "Si", "host": "Tm", "guest": null, "share": 0.1, "nitrogen": 0}, "what": "one periodic stack of amorphous Tm₂O₃ and Si(001), with two interfaces", "formula": "Tm44O82Si88", "method": "A stack is periodic, with two abrupt interfaces on Si(001), and has no native oxide, interlayer, hydrogen or fixed charge. The insulator has just enough extra anions to take the electrons of the faces' cut bonds. The insulator was melted and quenched between the faces by the learned potential PET-MAD, with every mass set to 25 u, under restraints that keep the channel whole, its back bonds free of anions, the anions apart and the film unpolarised. Then r²SCAN relaxed it for up to about eight steps at one k-point, with the channel's inner planes held, and lined up the two sides by the potentials at their atoms. The insulator's edges are medians over 6 cells of the glass alone, which PET-MAD quenched and r²SCAN relaxed. They are from PBE0 with 1/ε∞ of exact exchange, in one snapshot of PET-MAD's zero-point and 300 K vibrations. The channel's edges are HSE06's at r²SCAN's lattice, with the valence edge raised as spin–orbit coupling raises r²SCAN's. The code is our DFT code, but for the channel's lattice and spin–orbit shift and the glass's ε∞, which are VASP's.", "check_against_measurements": {"summary": "This method failed its check, against internal photoemission from one group on 12 channels and photoemission from seven groups on silicon. Between channels, a change in the insulator's conduction edge over the channel's valence edge was 0.68 eV off (root mean square), where 0.5 was allowed and predicting no change gives 0.70. A change of insulator was 0.69 eV off for electrons, against 0.64, and 0.87 for holes, against 0.92. Without silica, both were about twice as far off as predicting no change. Against internal photoemission, the conduction edges of insulators other than silica lay 0.5 eV too low on silicon, on average, and 0.5 eV too high on germanium. Barriers for holes were 0.7 eV too high on average, and Al₂O₃'s and HfO₂'s on silicon 0.9 to 2.3 eV too high. Nine of the alloy channels weren't compared, SiGe among them. The channel's gap, which the barrier for electrons subtracts, is unchecked, as are the density, the permittivity and the bonds.", "properties": {}}, "known_limit": "Where our DFT code holds a lanthanide's 4f shell in the core, it uses pslibrary's PAW files with an added f projector. That projector was set by agreement with VASP, so a repeat in VASP isn't wholly independent.", "caveats": ["The potential feels no long-range field, and it sets where the ions near the interface end up, and so the interface's dipole. Melting eight pairs again in r²SCAN moved their mean barriers by up to 0.7 eV, and the standard errors leave that out.", "A stack has a gap if r²SCAN gives it over 0.3 eV at its one k-point. The others are averaged in, and the mean is unsound if they are the majority.", "The learned potential treated Tm as Lu. DFT has Tm with its 4f shell in the core, so the edges leave out any 4f levels.", "By our own rule, a cell is partly crystallised if its cations' strongest Bragg peak is over half a perfect crystal's. Glassy ones have 0.15 to 0.4 of it, and some lie between.", "The hybrid's gaps of these glasses can miss those of real films by about 2 eV either way. Silica's is 9.9 eV against a measured 8.9 (Afanas'ev and Stesmans, 2000)."], "this_stack": {"electron_barrier_ev": 1.615, "hole_barrier_ev": 2.924, "r2scan_gap_at_one_k_point_ev": 1.102}, "mean_of_all_stacks": {"electron_barrier_ev": 1.926, "hole_barrier_ev": 2.613, "percent_with_a_gap": 90.0}, "partly_crystallised": false, "strongest_bragg_peak_of_the_cations": 0.349, "mean_atom_of_the_channel_faces": {"bonds_to_insulator_anions": 2.062, "bonds_to_insulator_cations": 0.0, "bonds_along_the_face": 0.0, "share_with_under_four_bonds": 0.0}, "largest_force_left_ev_angstrom": 0.104, "quench_ps": 14.1, "structure_from_learned_potential": {"lattice_angstrom": [[10.88, 0.0, 0.0], [0.0, 10.88, 0.0], [0.0, 0.0, 30.222]], "sites_fractional": [["Si", 0.9808, 0.9663, 0.4579], ["Si", 0.2772, 0.2696, 0.4499], ["Si", 0.0316, 0.5055, 0.4574], ["Si", 0.2312, 0.7232, 0.448], ["Si", 0.5276, 0.0148, 0.4454], ["Si", 0.745, 0.2143, 0.4529], ["Si", 0.4938, 0.4724, 0.4497], ["Si", 0.7629, 0.7647, 0.4505], ["Si", 0.1295, 0.3729, 0.4062], ["Si", 0.3783, 0.1235, 0.405], ["Si", 0.1232, 0.8711, 0.4076], ["Si", 0.3824, 0.6196, 0.4061], ["Si", 0.6375, 0.3648, 0.4073], ["Si", 0.8877, 0.1151, 0.4084], ["Si", 0.6322, 0.8717, 0.4017], ["Si", 0.8777, 0.6137, 0.4116], ["Si", 0.0019, 0.2489, 0.362], ["Si", 0.248, 0.9984, 0.3617], ["Si", 0.9961, 0.7452, 0.3624], ["Si", 0.2518, 0.4994, 0.3603], ["Si", 0.5029, 0.2502, 0.3604], ["Si", 0.7554, 0.0029, 0.3596], ["Si", 0.4997, 0.7491, 0.36], ["Si", 0.7531, 0.4991, 0.3624], ["Si", 0.125, 0.125, 0.315], ["Si", 0.375, 0.375, 0.315], ["Si", 0.125, 0.625, 0.315], ["Si", 0.375, 0.875, 0.315], ["Si", 0.625, 0.125, 0.315], ["Si", 0.875, 0.375, 0.315], ["Si", 0.625, 0.625, 0.315], ["Si", 0.875, 0.875, 0.315], ["Si", 0.0, 0.0, 0.27], ["Si", 0.25, 0.25, 0.27], ["Si", 0.0, 0.5, 0.27], ["Si", 0.25, 0.75, 0.27], ["Si", 0.5, 0.0, 0.27], ["Si", 0.75, 0.25, 0.27], ["Si", 0.5, 0.5, 0.27], ["Si", 0.75, 0.75, 0.27], ["Si", 0.125, 0.375, 0.225], ["Si", 0.375, 0.125, 0.225], ["Si", 0.125, 0.875, 0.225], ["Si", 0.375, 0.625, 0.225], ["Si", 0.625, 0.375, 0.225], ["Si", 0.875, 0.125, 0.225], ["Si", 0.625, 0.875, 0.225], ["Si", 0.875, 0.625, 0.225], ["Si", 0.0, 0.25, 0.18], ["Si", 0.25, 0.0, 0.18], ["Si", 0.0, 0.75, 0.18], ["Si", 0.25, 0.5, 0.18], ["Si", 0.5, 0.25, 0.18], ["Si", 0.75, 0.0, 0.18], ["Si", 0.5, 0.75, 0.18], ["Si", 0.75, 0.5, 0.18], ["Si", 0.125, 0.125, 0.135], ["Si", 0.375, 0.375, 0.135], ["Si", 0.125, 0.625, 0.135], ["Si", 0.375, 0.875, 0.135], ["Si", 0.625, 0.125, 0.135], ["Si", 0.875, 0.375, 0.135], ["Si", 0.625, 0.625, 0.135], ["Si", 0.875, 0.875, 0.135], ["Si", 0.9925, 0.0062, 0.0885], ["Si", 0.2551, 0.2458, 0.0915], ["Si", 0.9954, 0.5043, 0.0906], ["Si", 0.2448, 0.7537, 0.0882], ["Si", 0.4999, 0.0021, 0.0866], ["Si", 0.7494, 0.2513, 0.0895], ["Si", 0.4909, 0.506, 0.0912], ["Si", 0.7448, 0.7558, 0.0906], ["Si", 0.1252, 0.3727, 0.052], ["Si", 0.3742, 0.1277, 0.0409], ["Si", 0.1231, 0.8853, 0.0432], ["Si", 0.3609, 0.6195, 0.0434], ["Si", 0.6124, 0.3774, 0.0482], ["Si", 0.8584, 0.1217, 0.0418], ["Si", 0.623, 0.8724, 0.0412], ["Si", 0.8651, 0.63, 0.0462], ["Si", 0.0141, 0.2391, 0.008], ["Si", 0.2217, 0.0336, 0.9956], ["Si", 0.9744, 0.7755, 0.0038], ["Si", 0.25, 0.4699, 0.0008], ["Si", 0.474, 0.2822, 0.9978], ["Si", 0.7315, 0.9249, 0.9748], ["Si", 0.5043, 0.7262, 0.0018], ["Si", 0.7116, 0.522, 0.0048], ["O", 0.5603, 0.6901, 0.7228], ["Tm", 0.8949, 0.1127, 0.5588], ["O", 0.264, 0.9944, 0.9475], ["O", 0.893, 0.9342, 0.8658], ["O", 0.1029, 0.192, 0.8796], ["Tm", 0.958, 0.511, 0.9383], ["O", 0.427, 0.8596, 0.7866], ["Tm", 0.7639, 0.2426, 0.9561], ["O", 0.7962, 0.2159, 0.7121], ["O", 0.1451, 0.9887, 0.8104], ["Tm", 0.4335, 0.355, 0.6094], ["O", 0.0348, 0.7342, 0.8077], ["O", 0.5961, 0.9488, 0.8441], ["O", 0.5065, 0.0049, 0.5798], ["Tm", 0.6712, 0.3819, 0.5343], ["Tm", 0.643, 0.048, 0.6285], ["Tm", 0.6406, 0.596, 0.9041], ["O", 0.3564, 0.3711, 0.9805], ["O", 0.7872, 0.1906, 0.6138], ["Tm", 0.3796, 0.8722, 0.6104], ["O", 0.8553, 0.1059, 0.8038], ["O", 0.993, 0.0071, 0.7327], ["Tm", 0.1725, 0.6672, 0.6331], ["Tm", 0.7581, 0.6487, 0.729], ["O", 0.538, 0.4891, 0.6511], ["O", 0.8694, 0.8662, 0.464], ["Tm", 0.1335, 0.1328, 0.7597], ["Tm", 0.6165, 0.8753, 0.5378], ["Tm", 0.6023, 0.7795, 0.805], ["O", 0.1934, 0.5358, 0.6924], ["Tm", 0.8839, 0.841, 0.6298], ["O", 0.1626, 0.4919, 0.9576], ["Tm", 0.4062, 0.5264, 0.7042], ["O", 0.715, 0.6105, 0.8021], ["Tm", 0.6342, 0.4167, 0.7978], ["O", 0.0267, 0.7536, 0.6818], ["O", 0.5359, 0.7159, 0.8673], ["O", 0.7911, 0.2458, 0.5039], ["O", 0.5548, 0.2189, 0.6544], ["O", 0.5469, 0.511, 0.4986], ["O", 0.3942, 0.0904, 0.8718], ["O", 0.7724, 0.8484, 0.7684], ["O", 0.7635, 0.4624, 0.9582], ["O", 0.0209, 0.441, 0.5052], ["O", 0.2811, 0.7709, 0.4954], ["O", 0.5898, 0.2104, 0.8252], ["Tm", 0.1327, 0.9188, 0.6912], ["Tm", 0.8951, 0.3716, 0.74], ["Tm", 0.1391, 0.8404, 0.548], ["O", 0.0053, 0.7022, 0.9574], ["Tm", 0.4127, 0.1706, 0.7009], ["O", 0.7917, 0.983, 0.6737], ["Tm", 0.1029, 0.6488, 0.7392], ["O", 0.5918, 0.4401, 0.8692], ["Tm", 0.5813, 0.6829, 0.6416], ["O", 0.7812, 0.6702, 0.6533], ["O", 0.6316, 0.1174, 0.4613], ["O", 0.3333, 0.4701, 0.5635], ["O", 0.5208, 0.7365, 0.5748], ["O", 0.12, 0.1663, 0.681], ["O", 0.6859, 0.7387, 0.4946], ["O", 0.7154, 0.4516, 0.7248], ["Tm", 0.8828, 0.8007, 0.9122], ["Tm", 0.4335, 0.8524, 0.7136], ["O", 0.835, 0.3905, 0.8081], ["O", 0.293, 0.2303, 0.5917], ["Tm", 0.1715, 0.0896, 0.6106], ["O", 0.3368, 0.3455, 0.6764], ["O", 0.5536, 0.2555, 0.9526], ["O", 0.264, 0.9885, 0.5596], ["O", 0.7212, 0.0479, 0.9445], ["Tm", 0.3987, 0.1222, 0.5372], ["O", 0.4476, 0.7899, 0.9596], ["Tm", 0.9101, 0.5401, 0.6136], ["O", 0.9322, 0.5642, 0.7509], ["Tm", 0.4923, 0.2753, 0.8817], ["O", 0.2854, 0.8452, 0.8721], ["O", 0.6022, 0.6131, 0.9833], ["O", 0.8063, 0.2333, 0.8905], ["Tm", 0.749, 0.0369, 0.7402], ["O", 0.5513, 0.8773, 0.6543], ["O", 0.7633, 0.944, 0.5777], ["Tm", 0.7045, 0.3513, 0.6592], ["O", 0.7495, 0.4499, 0.5924], ["O", 0.2718, 0.7206, 0.5764], ["O", 0.4817, 0.9688, 0.4937], ["O", 0.4545, 0.4274, 0.7643], ["O", 0.0753, 0.3083, 0.7784], ["O", 0.2282, 0.8125, 0.7361], ["Tm", 0.2118, 0.0284, 0.8792], ["O", 0.9953, 0.7168, 0.5889], ["Tm", 0.9059, 0.5735, 0.8232], ["Tm", 0.2473, 0.7833, 0.8086], ["O", 0.9339, 0.3891, 0.6676], ["O", 0.9859, 0.0086, 0.6141], ["O", 0.323, 0.1817, 0.767], ["O", 0.178, 0.8758, 0.6255], ["O", 0.2416, 0.225, 0.4995], ["O", 0.8829, 0.8874, 0.9824], ["O", 0.5482, 0.0451, 0.7368], ["O", 0.242, 0.5844, 0.7871], ["Tm", 0.9553, 0.9143, 0.7984], ["O", 0.1025, 0.484, 0.6069], ["O", 0.0166, 0.996, 0.5095], ["O", 0.1275, 0.6217, 0.4643], ["O", 0.0236, 0.4421, 0.8762], ["O", 0.9609, 0.3175, 0.9654], ["O", 0.839, 0.6227, 0.8906], ["Tm", 0.919, 0.1413, 0.6637], ["O", 0.3236, 0.3634, 0.8621], ["O", 0.7028, 0.8152, 0.9379], ["O", 0.3809, 0.3767, 0.4601], ["O", 0.1198, 0.1456, 0.9879], ["O", 0.5333, 0.2704, 0.5554], ["O", 0.0449, 0.2257, 0.5831], ["Tm", 0.9483, 0.2625, 0.8426], ["Tm", 0.4651, 0.0629, 0.8038], ["Tm", 0.7434, 0.0663, 0.8608], ["O", 0.3725, 0.7059, 0.6618], ["Tm", 0.1778, 0.3495, 0.9055], ["O", 0.3272, 0.0049, 0.6763], ["Tm", 0.2829, 0.395, 0.7943], ["Tm", 0.395, 0.6308, 0.5339], ["Tm", 0.4597, 0.8761, 0.8978], ["Tm", 0.1617, 0.362, 0.5492], ["Tm", 0.1406, 0.3667, 0.661]]}, "structure_after_r2scan": {"lattice_angstrom": [[10.88, 0.0, 0.0], [0.0, 10.88, 0.0], [0.0, 0.0, 30.222]], "sites_fractional": [["Si", 0.9778, 0.9692, 0.4563], ["Si", 0.2747, 0.272, 0.448], ["Si", 0.0295, 0.507, 0.4543], ["Si", 0.2282, 0.7263, 0.4463], ["Si", 0.5247, 0.017, 0.4438], ["Si", 0.7422, 0.2168, 0.4518], ["Si", 0.4913, 0.4749, 0.4485], ["Si", 0.7604, 0.767, 0.4492], ["Si", 0.1281, 0.3738, 0.4046], ["Si", 0.3758, 0.1245, 0.4041], ["Si", 0.1213, 0.8738, 0.4066], ["Si", 0.3817, 0.6227, 0.4057], ["Si", 0.6362, 0.368, 0.4068], ["Si", 0.8861, 0.1181, 0.4078], ["Si", 0.6299, 0.8732, 0.401], ["Si", 0.8753, 0.6154, 0.4111], ["Si", 0.0013, 0.249, 0.3609], ["Si", 0.2474, 0.9984, 0.3609], ["Si", 0.9954, 0.7456, 0.3619], ["Si", 0.2523, 0.5004, 0.3598], ["Si", 0.5027, 0.2506, 0.36], ["Si", 0.7551, 0.0034, 0.3593], ["Si", 0.4996, 0.7496, 0.3593], ["Si", 0.7529, 0.4999, 0.3616], ["Si", 0.125, 0.125, 0.315], ["Si", 0.375, 0.375, 0.315], ["Si", 0.125, 0.625, 0.315], ["Si", 0.375, 0.875, 0.315], ["Si", 0.625, 0.125, 0.315], ["Si", 0.875, 0.375, 0.315], ["Si", 0.625, 0.625, 0.315], ["Si", 0.875, 0.875, 0.315], ["Si", 0.0, 0.0, 0.27], ["Si", 0.25, 0.25, 0.27], ["Si", 0.0, 0.5, 0.27], ["Si", 0.25, 0.75, 0.27], ["Si", 0.5, 0.0, 0.27], ["Si", 0.75, 0.25, 0.27], ["Si", 0.5, 0.5, 0.27], ["Si", 0.75, 0.75, 0.27], ["Si", 0.125, 0.375, 0.225], ["Si", 0.375, 0.125, 0.225], ["Si", 0.125, 0.875, 0.225], ["Si", 0.375, 0.625, 0.225], ["Si", 0.625, 0.375, 0.225], ["Si", 0.875, 0.125, 0.225], ["Si", 0.625, 0.875, 0.225], ["Si", 0.875, 0.625, 0.225], ["Si", 0.0, 0.25, 0.18], ["Si", 0.25, 0.0, 0.18], ["Si", 0.0, 0.75, 0.18], ["Si", 0.25, 0.5, 0.18], ["Si", 0.5, 0.25, 0.18], ["Si", 0.75, 0.0, 0.18], ["Si", 0.5, 0.75, 0.18], ["Si", 0.75, 0.5, 0.18], ["Si", 0.125, 0.125, 0.135], ["Si", 0.375, 0.375, 0.135], ["Si", 0.125, 0.625, 0.135], ["Si", 0.375, 0.875, 0.135], ["Si", 0.625, 0.125, 0.135], ["Si", 0.875, 0.375, 0.135], ["Si", 0.625, 0.625, 0.135], ["Si", 0.875, 0.875, 0.135], ["Si", 0.9941, 0.0048, 0.0888], ["Si", 0.2554, 0.2449, 0.0914], ["Si", 0.9975, 0.5017, 0.0906], ["Si", 0.2468, 0.7518, 0.0885], ["Si", 0.5015, 0.001, 0.0863], ["Si", 0.751, 0.2498, 0.0897], ["Si", 0.4905, 0.5057, 0.0908], ["Si", 0.7459, 0.7546, 0.0903], ["Si", 0.1249, 0.3689, 0.0509], ["Si", 0.373, 0.1251, 0.0405], ["Si", 0.1254, 0.8829, 0.0437], ["Si", 0.3604, 0.6186, 0.0421], ["Si", 0.6122, 0.3743, 0.0483], ["Si", 0.8588, 0.1179, 0.0422], ["Si", 0.6248, 0.8709, 0.0405], ["Si", 0.8659, 0.6255, 0.0461], ["Si", 0.0142, 0.2342, 0.0072], ["Si", 0.2217, 0.0292, 0.9949], ["Si", 0.9794, 0.7696, 0.0049], ["Si", 0.2499, 0.4665, 0.0002], ["Si", 0.4731, 0.2793, 0.9979], ["Si", 0.7382, 0.9178, 0.9749], ["Si", 0.5058, 0.7259, 0.0014], ["Si", 0.7111, 0.5186, 0.0048], ["O", 0.5503, 0.7018, 0.7242], ["Tm", 0.8883, 0.1191, 0.5587], ["O", 0.2636, 0.9889, 0.9463], ["O", 0.9036, 0.9351, 0.8669], ["O", 0.089, 0.1914, 0.8767], ["Tm", 0.9548, 0.5081, 0.9395], ["O", 0.4163, 0.8703, 0.7863], ["Tm", 0.7605, 0.2408, 0.957], ["O", 0.7839, 0.2238, 0.7116], ["O", 0.1395, 0.9894, 0.808], ["Tm", 0.4258, 0.3624, 0.608], ["O", 0.0272, 0.7369, 0.8063], ["O", 0.5877, 0.9622, 0.8435], ["O", 0.5006, 0.0108, 0.578], ["Tm", 0.6672, 0.3866, 0.5332], ["Tm", 0.6336, 0.0565, 0.6276], ["Tm", 0.6367, 0.6129, 0.9055], ["O", 0.3575, 0.3691, 0.9792], ["O", 0.7791, 0.1984, 0.6126], ["Tm", 0.3724, 0.8787, 0.6092], ["O", 0.8434, 0.1056, 0.8056], ["O", 0.9804, 0.0153, 0.732], ["Tm", 0.1648, 0.6739, 0.6312], ["Tm", 0.7483, 0.6584, 0.729], ["O", 0.5274, 0.4963, 0.6512], ["O", 0.8676, 0.8681, 0.4617], ["Tm", 0.1217, 0.1409, 0.7592], ["Tm", 0.6117, 0.881, 0.5367], ["Tm", 0.5927, 0.789, 0.8044], ["O", 0.1821, 0.543, 0.6897], ["Tm", 0.8741, 0.8498, 0.6288], ["O", 0.1598, 0.4867, 0.9574], ["Tm", 0.3916, 0.5347, 0.704], ["O", 0.7083, 0.6208, 0.8025], ["Tm", 0.62, 0.4276, 0.7986], ["O", 0.0172, 0.7607, 0.6802], ["O", 0.5311, 0.7293, 0.8671], ["O", 0.7864, 0.2462, 0.5033], ["O", 0.5445, 0.2272, 0.6532], ["O", 0.5416, 0.5145, 0.4976], ["O", 0.3772, 0.0959, 0.8707], ["O", 0.7644, 0.8555, 0.768], ["O", 0.7617, 0.4586, 0.9581], ["O", 0.016, 0.443, 0.5021], ["O", 0.2733, 0.7767, 0.494], ["O", 0.5653, 0.2337, 0.8217], ["Tm", 0.1215, 0.926, 0.6899], ["Tm", 0.883, 0.3792, 0.7399], ["Tm", 0.1306, 0.8482, 0.5474], ["O", 0.0143, 0.6964, 0.9587], ["Tm", 0.4008, 0.1796, 0.6997], ["O", 0.7827, 0.9919, 0.6728], ["Tm", 0.0918, 0.6549, 0.7375], ["O", 0.5802, 0.4549, 0.8703], ["Tm", 0.5715, 0.6893, 0.6406], ["O", 0.7716, 0.6786, 0.6527], ["O", 0.6285, 0.1199, 0.4592], ["O", 0.3252, 0.476, 0.5614], ["O", 0.5153, 0.7419, 0.5734], ["O", 0.1128, 0.1744, 0.6819], ["O", 0.6845, 0.7427, 0.4938], ["O", 0.7046, 0.4614, 0.7244], ["Tm", 0.8989, 0.7975, 0.9128], ["Tm", 0.4246, 0.8623, 0.7131], ["O", 0.8216, 0.3972, 0.8079], ["O", 0.2856, 0.2375, 0.5898], ["Tm", 0.1675, 0.0954, 0.6112], ["O", 0.3263, 0.3542, 0.6748], ["O", 0.5509, 0.2484, 0.9526], ["O", 0.2575, 0.9967, 0.5586], ["O", 0.7282, 0.0417, 0.9445], ["Tm", 0.3922, 0.1283, 0.5356], ["O", 0.4562, 0.7851, 0.9568], ["Tm", 0.899, 0.5484, 0.6137], ["O", 0.9211, 0.571, 0.7503], ["Tm", 0.4859, 0.2874, 0.8821], ["O", 0.2719, 0.8442, 0.8715], ["O", 0.6041, 0.6124, 0.9835], ["O", 0.7883, 0.2328, 0.8905], ["Tm", 0.7385, 0.0449, 0.7399], ["O", 0.5429, 0.8846, 0.6532], ["O", 0.7579, 0.9527, 0.5766], ["Tm", 0.6924, 0.3611, 0.6593], ["O", 0.7376, 0.4589, 0.5925], ["O", 0.2656, 0.727, 0.5747], ["O", 0.4772, 0.9732, 0.4922], ["O", 0.4429, 0.4359, 0.7633], ["O", 0.0609, 0.315, 0.7786], ["O", 0.2198, 0.819, 0.7339], ["Tm", 0.1954, 0.027, 0.8782], ["O", 0.9865, 0.7252, 0.5879], ["Tm", 0.8975, 0.5771, 0.8236], ["Tm", 0.2388, 0.7883, 0.8069], ["O", 0.9236, 0.3963, 0.6669], ["O", 0.9793, 0.0162, 0.6146], ["O", 0.3109, 0.1929, 0.7656], ["O", 0.1693, 0.881, 0.6236], ["O", 0.2365, 0.231, 0.4978], ["O", 0.8905, 0.8823, 0.9825], ["O", 0.5353, 0.0525, 0.7355], ["O", 0.2354, 0.5893, 0.783], ["Tm", 0.9478, 0.9186, 0.7972], ["O", 0.0921, 0.4913, 0.6047], ["O", 0.0104, 0.0002, 0.5082], ["O", 0.126, 0.6224, 0.4613], ["O", 0.0162, 0.4409, 0.8762], ["O", 0.959, 0.3105, 0.964], ["O", 0.8392, 0.6238, 0.8915], ["Tm", 0.9102, 0.1513, 0.6633], ["O", 0.3133, 0.3671, 0.862], ["O", 0.715, 0.8095, 0.9364], ["O", 0.3801, 0.377, 0.4576], ["O", 0.1172, 0.1388, 0.9857], ["O", 0.5274, 0.2768, 0.5544], ["O", 0.0383, 0.2335, 0.5841], ["Tm", 0.9315, 0.2665, 0.8425], ["Tm", 0.4538, 0.0759, 0.8037], ["Tm", 0.7456, 0.0531, 0.8663], ["O", 0.3649, 0.7133, 0.6608], ["Tm", 0.1686, 0.3434, 0.9058], ["O", 0.3173, 0.0141, 0.6728], ["Tm", 0.2732, 0.3988, 0.7943], ["Tm", 0.388, 0.6373, 0.532], ["Tm", 0.4436, 0.8852, 0.8975], ["Tm", 0.154, 0.3668, 0.5482], ["Tm", 0.1294, 0.373, 0.659]]}, "definitions": "The barrier for holes is the channel's valence edge less the insulator's, and that for electrons is the insulator's conduction edge less the channel's. By our own rule, the glass's valence edge passes over one filled level for every 20 anions, which in oxides usually puts it 0.2 to 0.7 eV under the highest, and with nitrogen can put it further. Its conduction edge passes over up to as many empty levels that are spread over fewer than ten atoms.", "run_times": ["r²SCAN and HSE06 on the channel's crystal in our DFT code (8 atoms): 26 s on 16 vCPUs (Intel Xeon).", "melt, quench and vibrations of the glass with PET-MAD, 6 runs (100 atoms): 1,040 to 2,305 s each on 4 vCPUs (AMD EPYC, Intel Xeon).", "r²SCAN relaxation of the glass in our DFT code, 6 runs (100 atoms): 101 to 878 s each on 16 vCPUs (AMD EPYC, Intel Xeon).", "levels of the glass in our DFT code, once with HSE06 and twice with dielectric-dependent PBE0, 6 runs (100 atoms): 205 to 472 s each on 16 vCPUs (AMD EPYC, Intel Xeon).", "melt and quench of the insulator on the channel with PET-MAD, 10 runs (214 atoms): 409 to 1,300 s each on 16 vCPUs (AMD EPYC, Intel Xeon).", "r²SCAN relaxation of the stack in our DFT code, 10 runs (214 atoms): 147 to 475 s each on 16 vCPUs (AMD EPYC, Intel Xeon)."]}